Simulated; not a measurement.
{"formula": "Ag7Ga", "space_group": "Fm-3m", "property": "orbital make-up of the electronic states", "method": {"name": "r²SCAN, with Löwdin's projections of the states", "program": "our DFT code", "known_error": "In our tests on 61 crystals, our DFT code and VASP agreed within 0.05 eV on a centre and 1 point on a share nine times in ten, but another choice of orbitals often changes a share by 10 to 60% of itself, and typically moves a centre by 0.1 eV, or by 0.3 for an early metal's d and 0.7 for a metal's p."}, "notes": ["Our DFT code projects the states on free atoms' orbitals, made orthogonal by Löwdin's method, and our own script averages over energy, so counts and shares are approximate.", "A shell's centre is the mean energy of the middle 80% of its filled states, over all its element's atoms, and its marks are the means around their 10% and 90% points. Its count includes its share of the bonds, so a formally empty shell has one too.", "Energies are from the Fermi level, and states are counted down to −12 eV, or −17 for Ga 4s and Ga 4p. A shell may have gaps between its marks, so its centre is a mean and needn't be a level. Weight in a distant band can pull a mark far out, and the centre too.", "Densities of states are of both spins, and are converged to about 5%, except beside narrow peaks and in dips. Those at the Fermi level are averaged over about 0.1 eV, so beside a steep edge they take in its tail."], "caution": "Some of these results are doubtful; see the notes after them.", "values": {"filled_shells": {"Ag 4d": {"electrons_per_atom": 9.9, "centre_eV": -4.9, "lower_mark_eV": -6.3, "upper_mark_eV": -3.5}, "Ga 4s": {"electrons_per_atom": 1.5, "centre_eV": -6.38, "lower_mark_eV": -8.6, "upper_mark_eV": -1.6}, "Ga 4p": {"electrons_per_atom": 2.7, "centre_eV": -3.26, "lower_mark_eV": -6.3, "upper_mark_eV": -0.4}}, "states_at_the_fermi_level_per_eV_per_atom": 0.24, "mean_states_per_eV_per_atom_in_ranges_from_the_fermi_level": {"−1.5 to 0 eV": 0.26, "−0.3 to 0 eV": 0.29, "0 to 0.3 eV": 0.24, "0 to 1.5 eV": 0.26}, "shares_at_the_fermi_level_percent": {"Ga 4p": 25, "Ag 4d": 15, "Ga 4s": 5, "the rest": 56}, "states_at_the_fermi_level_per_eV_per_atom_of_its_element": {"Ag 4d": 0.039, "Ga 4s": 0.085, "Ga 4p": 0.48}}, "structure": {"cell": {"a": 8.172}, "sites": [["Ag", "4a", 0, 0, 0], ["Ag", "24d", 0, 0.25, 0.25], ["Ga", "4b", 0.5, 0.5, 0.5]], "relaxed_in": "r²SCAN", "starting_structure": "a calculated one from the Alexandria database"}, "ground_state": {"method": "r²SCAN", "program": "our DFT code", "energy_above_hull_meV_per_atom": 11, "magnetic_order": "none"}, "notes_on_the_results": {"notes": ["Within 1.5 eV of the Fermi level the density of states, per eV and atom and averaged over about 0.1 eV, is highest (0.32) at −0.30 eV. Within 1.5 eV of the Fermi level it is lowest (0.20) at +0.55 eV.", "The rest of the states lies in shells that aren't named, such as most elements' outer s, or in no orbital, as between the atoms. At the Fermi level it is so large that the named shells are a poor description. Most metals' empty p shells aren't projected on, so their neighbours' counts and shares take in part of that weight."]}, "run_times": {"this_property": ["Our DFT code, r²SCAN single point with density of states (8 atoms, 8×8×8 k-mesh, 14×14×14 k-mesh for the density of states): 26 s on 4 vCPUs (AMD EPYC)."]}}